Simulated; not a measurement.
{"conductor": "Al3Ir (space group P6_3/mmc)", "space_group": "P6_3/mmc (194)", "shape": "a free-standing wire along [2-1-10]", "atoms_in_the_bare_cut's_repeat": "Al15Ir5", "nominal_diameter_nm_at_r²SCAN's_lattice": 0.95, "series": ["The wires of Al3Ir (space group P6_3/mmc) along [2-1-10]"], "about": "The ballistic conductance counts the channels that are open along the current, with the atoms at rest. It's the most that this perfect periodic structure could pass, with ideal contacts, and isn't a resistivity: a real line conducts far less once it's longer than a mean free path, and roughness can scatter its surface's states most.", "method": "Plane-wave PAW DFT in VASP, in r²SCAN, PBEsol, RPBE and PBEsol+SOC, at 450 eV, with the datasets Al and Ir, about 11 Å of vacuum and no dipole correction. The structure is r²SCAN's, and in PBEsol and RPBE it's scaled evenly to that method's own bulk volume, without being relaxed again. PBEsol+SOC adds spin–orbit coupling to PBEsol's converged potential, without further self-consistency. The self-consistent run, which gives the work function, has a Gaussian smearing of 0.06 eV, and k-points that span 60 Å or more. In its fixed potential we took the bands and their slopes at 45 k-points in r²SCAN, on a mesh that is 3 times as fine near the Fermi level. Our own script then continued each level linearly across its cell of that mesh, found the chemical potential at 300 K, and averaged the number of open channels over the electrons' energies. The bulk's values are calculated likewise, along the same direction. The nominal diameter and cross-section are those of a cylinder that holds the conductor's atoms at the bulk's mean volume for an atom. The excess energy is at 0 K, over as much of the bulk crystal as its atoms make. 1 fΩ m² is 10⁻¹⁵ Ω m², and one quantum is 77.5 µS.", "structure_found_by": "Of the round cuts of about this diameter through the crystal, we took the one that breaks the fewest bonds for its girth and keeps near the formula, by a count of bonds and not by DFT. It keeps r²SCAN's bulk lattice along its axis, in the shortest repeat. PBEsol relaxed all its atoms, both as cut and from a shaken start with no symmetry. The shaken one ended no lower, to within 7 meV, so r²SCAN then relaxed the other. Longer repeats and other packings weren't searched, so it needn't be the lowest form, and a real wire might reconstruct or break up. r²SCAN's relaxation has 0.1 eV of smearing, and k-points that span 80 Å or more. With those it also tried a start with parallel moments and one with mixed signs. No moment of 0.1 μB stayed that lowers the cell by 3 meV, so the final runs start with no spin. r²SCAN was also searched again with its final run's settings, from parallel and mixed moments, and the lowest settled state is taken if it's over 3 meV lower, in that method alone and with no further relaxation.", "tests": "Our sums gave free electrons' exact conductance within 1% in one, two and three dimensions, but they can miscount at a node or a small gap, usually upwards, unless the mesh there is very fine. Several metals' bulk conductances are within about 1% of those that a second code, our DFT code, gave by another method, and CoSi's and CuAl2's within 3%. A finer mesh moved most tested bulks' by at most about 1%. In six wires, of Cu, Ru, Mo, NiAl, CoSi and NbAs, a cutoff of 600 eV, 5 Å more vacuum or denser k-points in the self-consistent run moved r²SCAN's conductance by at most 1.3%, its excess energy by 0.2% and its work function by 0.09 eV (2%). Two other settings matter more. ", "lab_check": "The conductance hasn't been checked against measurements. The work functions missed our check, on 24 clean faces of ten elements, in films of 1.5 nm or more, against Derry, Kern and Worth's recommended values (as arXiv:1902.07811 quotes them). On average r²SCAN's were 0.28 eV (5.9%) off, PBEsol's 0.20 eV (4.2%) and RPBE's 0.41 eV (8.7%), mostly too low, where our mark was 5%. Their changes between faces were 38 to 43% off, against a mark of 35%, though about 89% had the right sign.", "doubts": ["Some of these results are doubtful; see the notes after them."], "results": {"r²SCAN": {"ballistic_conductance_along": {"[2-1-10]": {"in_quanta_of_2e2_over_h": 4.14, "per_area_of_the_cross_section_per_fOhm_m2": 0.449, "the_bulk's_per_fOhm_m2": 0.235, "over_the_bulk's": 1.91, "quanta_with_the_chemical_potential_shifted_by_eV": {"-0.2": 3.46, "-0.1": 3.94, "+0.1": 3.76, "+0.2": 3.21}, "conductivity_over_the_bulk's_if_all_states_had_one_lifetime": 1.26}}, "density_of_states_at_the_chemical_potential_per_eV_and_atom_of_the_conductor": 0.392, "the_bulk's_density_of_states": 0.224, "work_function_eV": 4.42, "excess_energy_eV_per_atom": 0.674, "excess_energy_per_nominal_surface_J_m2": 1.69, "another_state_of_the_spins": {"from": "larger starting moments", "the_cell's_energy_over_the_state_above_eV": -0.001, "moments_muB": {"least": -0.01, "most": 0.08, "sum": 0.15}}}, "PBEsol": {"lengths_scaled_by": 0.9998, "ballistic_conductance_along": {"[2-1-10]": {"in_quanta_of_2e2_over_h": 4.38, "per_area_of_the_cross_section_per_fOhm_m2": 0.475, "the_bulk's_per_fOhm_m2": 0.268, "over_the_bulk's": 1.77, "quanta_with_the_chemical_potential_shifted_by_eV": {"-0.2": 3.59, "-0.1": 4.16, "+0.1": 3.04, "+0.2": 2.97}, "conductivity_over_the_bulk's_if_all_states_had_one_lifetime": 1.09}}, "density_of_states_at_the_chemical_potential_per_eV_and_atom_of_the_conductor": 0.44, "the_bulk's_density_of_states": 0.249, "work_function_eV": 4.4, "excess_energy_eV_per_atom": 0.689, "excess_energy_per_nominal_surface_J_m2": 1.72}, "RPBE": {"lengths_scaled_by": 1.0118, "ballistic_conductance_along": {"[2-1-10]": {"in_quanta_of_2e2_over_h": 4.29, "per_area_of_the_cross_section_per_fOhm_m2": 0.454, "the_bulk's_per_fOhm_m2": 0.259, "over_the_bulk's": 1.75, "quanta_with_the_chemical_potential_shifted_by_eV": {"-0.2": 3.63, "-0.1": 4.36, "+0.1": 2.79, "+0.2": 3.06}, "conductivity_over_the_bulk's_if_all_states_had_one_lifetime": 1.07}}, "density_of_states_at_the_chemical_potential_per_eV_and_atom_of_the_conductor": 0.454, "the_bulk's_density_of_states": 0.251, "work_function_eV": 4.28, "excess_energy_eV_per_atom": 0.565, "excess_energy_per_nominal_surface_J_m2": 1.38}, "PBEsol+SOC": {"lengths_scaled_by": 0.9998, "ballistic_conductance_along": {"[2-1-10]": {"in_quanta_of_2e2_over_h": 4.03, "per_area_of_the_cross_section_per_fOhm_m2": 0.437, "the_bulk's_per_fOhm_m2": 0.267, "over_the_bulk's": 1.64, "quanta_with_the_chemical_potential_shifted_by_eV": {"-0.2": 3.25, "-0.1": 3.79, "+0.1": 2.96, "+0.2": 2.77}, "conductivity_over_the_bulk's_if_all_states_had_one_lifetime": 1.08}}, "density_of_states_at_the_chemical_potential_per_eV_and_atom_of_the_conductor": 0.405, "the_bulk's_density_of_states": 0.254}}, "agreement_on_the_conductance_per_area": {"[2-1-10]": {"range_across_methods_as_percent_of_their_mean": 8, "it_is": "above the bulk's in every method"}}, "inside_the_wire": {"about": "In r²SCAN. The shares of the conductance along [2-1-10] weigh each state by its projections on the atoms' spheres, which favour d orbitals.", "a_bond_joins_atoms_of_the_ideal_cut_within_A": 3.06, "percent_of_the_bulk's_bonds_lost": 26, "mean_change_in_a_bond's_length_percent": -1.3, "widest_distance_across_between_nuclei_A": 9.2, "percent_of_atoms_that_lost_a_bond": 75, "percent_of_the_conductance_on_those": 83}, "structure_in_r²SCAN": {"repeat_A": [[4.2693, 0.0, 0.0]], "currents'_directions": {"[2-1-10]": [1.0, 0.0, 0.0]}, "atoms_A": [["Al", 0.0, 6.492, 9.215], ["Al", 2.135, 5.369, 7.938], ["Ir", 2.135, 5.379, 10.399], ["Al", 0.0, 4.163, 10.821], ["Al", 2.135, 3.057, 9.294], ["Al", 2.135, 7.804, 10.861], ["Ir", 0.0, 6.523, 6.628], ["Al", 0.0, 4.071, 6.132], ["Al", 0.0, 6.679, 12.007], ["Al", 2.135, 7.825, 6.502], ["Ir", 2.135, 3.114, 6.848], ["Al", 2.135, 2.74, 11.977], ["Al", 2.135, 5.156, 12.981], ["Al", 2.135, 5.424, 5.39], ["Al", 0.0, 8.755, 7.73], ["Al", 0.0, 2.067, 7.946], ["Ir", 0.0, 8.826, 10.17], ["Ir", 0.0, 1.787, 10.413], ["Al", 2.135, 9.694, 9.107], ["Al", 2.135, 0.576, 10.373]]}, "notes_on_the_results": {"doubts": ["In r²SCAN two starts ended in different states of the spins. "]}, "run_times": ["r²SCAN relaxation of a bulk crystal, in VASP, 2 runs (8 atoms): 83 to 162 s each on 16 vCPUs (AMD EPYC, Intel Xeon).", "r²SCAN bands of a bulk crystal, in VASP (8 atoms): 291 s on 32 vCPUs (AMD EPYC).", "PBEsol relaxation of a bulk crystal, in VASP, 2 runs (8 atoms): 23 to 60 s each on 16 vCPUs (AMD EPYC, Intel Xeon).", "PBEsol bands of a bulk crystal, in VASP (8 atoms): 120 s on 32 vCPUs (Intel Xeon).", "RPBE relaxation of a bulk crystal, in VASP, 2 runs (8 atoms): 17 to 88 s each on 16 vCPUs (AMD EPYC).", "RPBE bands of a bulk crystal, in VASP (8 atoms): 118 s on 32 vCPUs (AMD EPYC).", "PBEsol bands with spin–orbit coupling of a bulk crystal, in VASP (8 atoms): 582 s on 32 vCPUs (Intel Xeon).", "PBEsol relaxation of a wire, in VASP, 2 runs (20 atoms): 156 to 452 s each on 32 vCPUs (AMD EPYC).", "r²SCAN relaxation of a wire, in VASP (20 atoms): 423 s on 32 vCPUs (AMD EPYC).", "r²SCAN single point of a wire, in VASP, 4 runs (20 atoms): 523 to 1,091 s each on 32 vCPUs (AMD EPYC, Intel Xeon).", "r²SCAN bands of a wire, in VASP (20 atoms): 677 s on 32 vCPUs (AMD EPYC).", "r²SCAN single point of a bulk crystal, in VASP (8 atoms): 365 s on 16 vCPUs (Intel Xeon).", "PBEsol bands of a wire, in VASP (20 atoms): 361 s on 32 vCPUs (AMD EPYC).", "PBEsol single point of a bulk crystal, in VASP (8 atoms): 101 s on 16 vCPUs (AMD EPYC).", "RPBE bands of a wire, in VASP (20 atoms): 424 s on 32 vCPUs (Intel Xeon).", "RPBE single point of a bulk crystal, in VASP (8 atoms): 116 s on 16 vCPUs (AMD EPYC).", "PBEsol bands with spin–orbit coupling of a wire, in VASP (20 atoms): 1,779 s on 32 vCPUs (AMD EPYC)."]}